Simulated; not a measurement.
{"fragment": "acac", "formula": "C5H7O2", "abbreviations": {"acac": "acetylacetonate, C5H7O2"}, "face": "Mo(321)", "about": "Part of a network of reactions for the thermal atomic layer deposition of Mo on itself. The slab was cut from the crystal at rev-vdW-DF2's lattice (a = 3.149 Å), and is 8.2 Å thick, with its lowest 45% of atoms held. It has narrow (110) terraces, between close-packed steps. In rev-vdW-DF2's tests of this slab with Cl, CO and an adatom, a finer k-mesh than the energies' moved an energy of adsorption by up to 0.02 eV (0.9%), a wider cell (where the site was the same) by 0.010 eV (0.5%), and more held layers by 0.007 eV (0.4%), where the percentages are of those energies' mean size.", "method": "Plane-wave PAW DFT. rev-vdW-DF2 made the structures and vibrations, from starts that learned potentials proposed, and r²SCAN+rVV10, optB88-vdW and RPBE are single points on those structures. optB88-vdW is close kin to rev-vdW-DF2, so their agreement shows little, and RPBE has no dispersion, so it binds large fragments too weakly. A star marks what is adsorbed. Each fragment is alone in its cell on a clean face, where a film that grows is crowded and rough. Energies are electronic, with no zero-point energy unless they say so. The slab is Mo66, with its lowest 30 atoms held, in a cell of 1.11 nm² by 25 Å, with a dipole correction. Its k-mesh is 2×2 shifted for structures and 3×3 for energies, which are extrapolated from a Gaussian smearing of 0.2 eV. Each energy had a search for lower electronic states. rev-vdW-DF2's also tested for a magnet, and the other methods have spin only where it found one. Free molecules and solids were relaxed in rev-vdW-DF2 too, in cells and meshes of their own, and each method has one cutoff for them and the slab. Atoms count as bonded within 1.22 times the sum of their covalent radii plus 0.1 Å, and hollows of different stacking aren't told apart. Wavenumbers are with the slab held still, so by the reduced mass the stretch of a bond to one of its atoms is too low, by up to about half where that atom is much the lighter.", "search": "The learned potential PET-MAD relaxed 112 starts, which were made by docking it at random sites. It then tried 96 changes to the lowest. Another learned potential relaxed 144 more starts. DFT relaxed 5 of the proposed structures.", "known_errors": ["Against 9 binding energies of H, O and small molecules on Ru, Rh and Ir, derived from measurements, the mean absolute error was 0.33 eV (29% of the mean size) in rev-vdW-DF2, 0.49 (43%) in r²SCAN+rVV10, 0.33 (29%) in optB88-vdW and 0.29 (25%) in RPBE. In rev-vdW-DF2, all of them were too strong. RPBE's error is mostly that of NH₃ and two alkanes, which it binds too weakly or not at all. In rev-vdW-DF2, 7 differences between them of over 0.2 eV (0.61 on average) were 25% off, and 100% had the right sign. So rev-vdW-DF2 missed our pass mark (0.2 eV and 25%, with differences under 50% off and 85% right in sign). Trends between faces are barely tested. No measured case had a halogen, a precursor or a large ligand, or was on Mo or a compound.", "A random 75 early fragments were searched again, about three times as hard and from another seed. In rev-vdW-DF2 that found a state over 0.1 eV lower (3% of a mean formation energy) in 6 of them, by at most 0.8 eV. The larger ones among them had had about 50 to 65 starts on PET-MAD, where later ones have 112."], "first_starts_that_became_something_else_on_PET-MAD": {"CH3CCHC(CH3)O* + O*": 1}, "formation_energy_eV": {"reaction": "5 CH4(g) + 2 H2O(g) → acac* + 8.5 H2(g)", "rev-vdW-DF2": 1.9, "r²SCAN+rVV10": 2.22, "optB88-vdW": 1.83, "RPBE": 4.39, "range": "2.56 eV, 99% of their mean size (0.39 eV without RPBE)", "signs": "agree"}, "in_rev-vdW-DF2": {"bonded": "C to 1 Mo; O to 2 Mo (×2); C to 2 Mo (×2)", "bonds_to_the_slab_Å": {"C5–Mo(s)": [2.27], "O6–Mo(s)": [2.13, 2.15], "C7–Mo(s)": [2.42, 2.51], "C9–Mo(s)": [2.37, 2.5], "O14–Mo(s)": [2.06, 2.19]}, "own_bonds_Å": {"C1–C5": 1.51, "C5–O6": 1.41, "C5–C7": 1.47, "C7–C9": 1.49, "C9–C10": 1.52, "C9–O14": 1.42}, "bader_charge_e": -1.69, "bader_charges_e": {"C1": 0.03, "C5": 0.31, "O6": -1.08, "C7": -0.26, "C9": 0.23, "C10": 0.03, "O14": -1.05}, "work_function_eV": {"clean": 4.45, "with_it": 4.2}, "d_band_centre_of_the_bonded_atoms_when_clean_eV": -0.17, "largest_move_of_a_slab_atom_Å": 0.18, "wavenumbers_cm-1": "106 116 133 151 208 221 234 245 265 315 339 388 418 467 500 543 629 740 760 842 901 967 996 1010 1043 1110 1142 1183 1329 1345 1347 1407 1416 1420 1424 2894 2905 2958 2977 3011 3013 3028", "poses_and_their_eV_above_it_on_the_structures_mesh": [["C to 1 Mo; O to 2 Mo (×2); C to 2 Mo (×2)", 0.0], ["C to 2 Mo; O to 1 Mo; C to 1 Mo (×2); O to 2 Mo", 0.03], ["O to 2 Mo (×2)", 0.12], ["C to 1 Mo (×2); H to 1 Mo; C to 2 Mo; O to 2 Mo (×2)", 0.18]], "structure_Å": "C1 0.00 0.00 2.47; H2 -0.84 -0.69 2.32; H3 0.93 -0.56 2.28; H4 0.01 0.34 3.52; C5 -0.11 1.19 1.54; O6 1.03 2.02 1.56; C7 -1.43 1.83 1.40; H8 -2.24 1.17 1.74; C9 -1.78 3.27 1.59; C10 -2.84 3.53 2.65; H11 -3.15 4.59 2.63; H12 -3.73 2.91 2.46; H13 -2.44 3.30 3.65; O14 -0.69 4.18 1.68; Mo(s) -0.54 0.97 -0.68; Mo(s) 0.59 3.48 0.05; Mo(s) 2.43 1.45 0.06; Mo(s) -2.43 2.88 -0.65; Mo(s) -1.50 5.26 0.12"}, "run_times": ["a search for a fragment's poses with the learned potential PET-MAD (80 atoms): 664 s on 16 vCPUs (Intel Xeon).", "relaxations with a learned potential, and not DFT (80 atoms): 18 s on one shared H100.", "rev-vdW-DF2 relaxation of a slab, 6 runs (66 to 80 atoms): 29 to 430 s each on 16 vCPUs (AMD EPYC, Intel Xeon).", "rev-vdW-DF2 single point on a slab, with a search for lower electronic states, 4 runs (66 to 80 atoms): 16 to 455 s each on 16 vCPUs (AMD EPYC, Intel Xeon).", "r²SCAN+rVV10 single point on a slab, with a search for lower electronic states, 2 runs (66 to 80 atoms): 117 to 585 s each on 16 vCPUs (AMD EPYC, Intel Xeon).", "optB88-vdW single point on a slab, with a search for lower electronic states, 2 runs (66 to 80 atoms): 36 to 57 s each on 16 vCPUs (AMD EPYC).", "RPBE single point on a slab, with a search for lower electronic states, 2 runs (66 to 80 atoms): 34 to 82 s each on 16 vCPUs (AMD EPYC, Intel Xeon).", "rev-vdW-DF2 force constants of an adsorbate by finite differences in the DFT code, 3 runs (80 atoms): 484 to 1,481 s each on 16 vCPUs (AMD EPYC, Intel Xeon)."]}